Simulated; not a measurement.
{"formula": "Ta2MoO6", "space_group": "P4_2/mnm", "property": "electric field gradients and quadrupole couplings", "method": {"name": "r²SCAN+U (U = 2.7 eV on Mo)", "program": "dft", "known_error": "In our tests on 74 crystals, none a known magnet or with a U, 83 quadrupole couplings lay typically 10% from the measured ones, but small ones can be far off, and in four salts with nearly degenerate d orbitals Fe's Mössbauer splittings were mostly 1.6 to 3 times too large."}, "notes": ["The gradients are for atoms at rest. Vzz is the tensor's principal value of largest size. A coupling is the size of eQVzz/h, for the isotope's tabulated quadrupole moment Q (Stone, IAEA, INDC(NDS)-0833, 2021). A site's number counts its element's sites in the structure's order.", "Spin–orbit coupling is left out, which can move the gradients at and beside Ta. In our tests it moved some heavy elements' by next to nothing, and Bi's in Bi₂Se₃ by over half.", "The gradients are those of the magnetic state, whose order, uneven filling of the orbitals or slight distortion can give a site a gradient or an asymmetry that the structure's symmetry forbids. Where it makes a site's atoms differ, the largest is given. An NQR line leaves out the hyperfine field of that order, which would split it.", "The remaining notes are on the crystal's structure and ground state.", "The gap in r²SCAN+U may be too narrow, but a U on Mo or W can also open a gap in a crystal that is really a metal.", "r²SCAN+U can choose the wrong magnetic order, or give one to a crystal that really has none."], "caution": "Some of these results are doubtful; see the notes after them.", "values": {"sites": {"Ta": {"Vzz_1e21_V_per_m2": 5.82, "asymmetry": 0.51, "isotope": "181Ta", "quadrupole_coupling_size_MHz": 446, "highest_NQR_line_MHz": 93.0}, "Mo": {"Vzz_1e21_V_per_m2": 8.83, "asymmetry": 0.14, "isotope": "95Mo", "quadrupole_coupling_size_MHz": 4.7, "highest_NQR_line_MHz": 1.4}, "O1": {"Vzz_1e21_V_per_m2": 3.37, "asymmetry": 0.5, "Vzz_axis": "at right angles to c (towards a neighbouring Mo)", "isotope": "17O", "quadrupole_coupling_size_MHz": 2.09, "highest_NQR_line_MHz": 0.6}, "O2": {"Vzz_1e21_V_per_m2": -3.32, "asymmetry": 0.9, "Vzz_axis": "at right angles to c", "isotope": "17O", "quadrupole_coupling_size_MHz": 2.05, "highest_NQR_line_MHz": 0.552}}}, "structure": {"cell": {"a": 4.923, "c": 8.869}, "sites": [["Ta", "4e", 0, 0, 0.3238], ["Mo", "2a", 0, 0, 0], ["O", "4f", 0.3149, 0.3149, 0], ["O", "8j", 0.2848, 0.2848, 0.3221]], "relaxed_in": "r²SCAN+U (U = 2.7 eV on Mo)", "starting_structure": "a guess, made by putting other elements into another crystal's structure, and relaxing or resizing it with learned potentials"}, "ground_state": {"method": "r²SCAN+U", "program": "dft", "energy_above_hull_meV_per_atom": 80, "magnetic_order": "antiferromagnetic"}, "notes_on_the_results": {"notes": ["By Löwdin's projections, O1's p orbital along the axis of Vzz holds 1.62 electrons, and the two across it 1.69 each on average; O2's p orbital along the axis of Vzz holds 1.71 electrons, and the two across it 1.63 each on average. These counts move charge from anions to cations, so they compare only between sites with like neighbours, and to about 0.03 electron. In our tests an imbalance of under 0.2 electron followed the gradient poorly.", "Where the asymmetry is near 1, Vzz's sign and axis say little.", "The remaining notes are on the crystal's structure and ground state.", "The lowest calculated mixture of competing phases rests on the fitted energy of Mo, with which that metal's compounds are usually off by 0.1 eV for each of its atoms, and seldom by over 0.3. Alloys and other metal-rich compounds of Mo are left out in r²SCAN+U, and one of them might lower the mixture."]}, "run_times": {"this_property": ["r²SCAN+U single point with electric field gradients (18 atoms, 192 k-points, spin-polarised): 20 s on 16 vCPUs (AMD EPYC).", "r²SCAN+U single point (18 atoms, 192 k-points, spin-polarised): 23 s on 16 vCPUs (AMD EPYC).", "Together these used 11 vCPU-minutes."]}}